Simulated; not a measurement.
{"formula": "Nb14VMo", "space_group": "P4/mmm", "property": "Bader charges", "method": {"name": "r²SCAN, with Bader's analysis of the density", "program": "our DFT code", "known_error": "In our tests on over 100 crystals, our DFT code's and VASP's mean charges of an element differed by 0.01 e in the median, and by about 0.3 e at most, in perchlorates, where our DFT code's match a calculation with all the electrons."}, "notes": ["Sites are numbered by element in the order of the structure's list, and are given only where an element's atoms differ by 0.05 e or more.", "A Bader charge is not an oxidation state: in a salt it's usually smaller, and in an alloy it also counts how the atoms share the space.", "Our own script averages the atoms' charges, and gives any maximum of the density on a bond between two like atoms of a non-metal or metalloid to those atoms.", "Electrons between the atoms, as in an electride, count as an atom's unless the density has a maximum there.", "The remaining notes are on the crystal's structure and ground state.", "r²SCAN can give a metal moments that are too large, or that the real one lacks, and can choose the wrong order."], "values": {"mean_charges_e": {"Nb": 0.03, "V": 0.22, "Mo": -0.71}, "charges_of_unlike_sites_e": {"Nb1": -0.08, "Nb2": 0.01, "Nb3": -0.02, "Nb4": 0.02, "Nb5": 0.07}, "mean_basin_volumes_Å3": {"Nb": 17.8, "V": 14.3, "Mo": 19.4}}, "structure": {"cell": {"a": 6.551, "c": 6.578}, "sites": [["Nb", "1a", 0, 0, 0], ["Nb", "1c", 0.5, 0.5, 0], ["Nb", "2e", 0, 0.5, 0.5], ["Nb", "2f", 0, 0.5, 0], ["Nb", "8r", 0.2513, 0.2513, 0.2541], ["V", "1b", 0, 0, 0.5], ["Mo", "1d", 0.5, 0.5, 0.5]], "relaxed_in": "r²SCAN", "starting_structure": "a calculated one from the Alexandria database"}, "ground_state": {"method": "r²SCAN", "program": "our DFT code", "energy_above_hull_meV_per_atom": 18, "magnetic_order": "antiferromagnetic"}, "run_times": {"this_property": ["Our DFT code, r²SCAN single point with Bader charges (32 atoms, 7×7×7 k-mesh, spin-polarised): 1.9 min on 16 vCPUs (AMD EPYC)."]}}